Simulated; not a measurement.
{"formula": "Ti5AgSb3", "space_group": "P6_3/mcm", "property": "relaxed structure and formation energy", "method": {"name": "r²SCAN", "program": "dft", "known_error": "On compounds other than oxides and halides in our tests, it missed measured formation enthalpies by 0.06 eV per atom and volumes by 1.6% on average. Its competing phases and elements may have used any of our builds. Put on one zero, their energies agreed within 0.13 meV per atom in nine of ten, but about one magnetic run in fifty ended in another state."}, "notes": ["A learned potential took the relaxation's first steps, and DFT finished it. No distortion of lower symmetry was looked for, except any that an order of spins or orbitals brings, so the crystal may be unstable against one.", "The values with spin–orbit coupling rest on a further run, with no atom moved and the spins started along c. All the others leave it out.", "The hull is built from a list of measured and predicted phases of these elements, in the same method. Most of those were relaxed by a learned potential and then loosely by DFT, which in a few left the potential's cell as it was.", "In our tests the cohesive energies of 22 transition metals missed by 0.4 eV per atom on average, and a compound carries its elements' errors in proportion.", "The states at the Fermi level are averaged over about 0.1 eV.", "A label such as Ti1 counts that element's sites, in the structure's order.", "The formation energy is relative to ω-Ti (lower in r²SCAN than its usual form), fcc Ag and rhombohedral Sb.", "Our list of phases has no other structure of this formula, so none was compared."], "caution": "Some of these results are doubtful; see the notes after them.", "values": {"formation_energy_eV_per_atom": -0.475, "energy_above_hull_meV_per_atom": 24, "cohesive_energy_eV_per_atom": 4.24, "band_gap_eV": 0.0, "states_at_fermi_level_per_eV_per_atom": 0.58, "unenhanced_sommerfeld_coefficient_mJ_per_K2_per_mol_of_atoms": 1.38, "density_g_per_cm3": 7.18, "volume_Å3_per_atom": 18.31, "magnetic_order": "ferrimagnetic", "kind_of_order_is_decided_in_this_method": false, "net_moment_μB_per_formula_unit": 0.56, "formation_energy_with_spin_orbit_eV_per_atom": -0.474, "band_gap_with_spin_orbit_eV": 0.0, "states_at_fermi_level_with_spin_orbit_per_eV_per_atom": 0.59, "dimensions_of_bonding": 3, "is_polar": false, "nearest_neighbours_Å": {"Ti–Ag": 2.74, "Ti–Sb": 2.78, "Ti–Ti": 2.79}, "neighbours": {"Ti1": "8 Ti (2 at 2.79 and 6 at 3.28 Å) and 6 Sb at 2.94 Å", "Ti2": "2 Ag at 2.74 Å, 5 Sb (1 at 2.78, 2 at 2.81 and 2 at 2.89 Å) and 4 Ti at 3.28 Å", "Ag": "6 Ti at 2.74 Å and 2 Ag at 2.79 Å", "Sb": "9 Ti at 2.78 to 2.94 Å"}, "shortest_distances_of_other_pairs_Å": {"Ag–Sb": 3.41, "Sb–Sb": 3.45}, "lowest_mixture_of_other_formulas": [{"formula": "Ti5Sb3", "space_group": "Pnma", "share_of_atoms": 0.889, "formation_energy_eV_per_atom": -0.562, "structure_is_from": "the Materials Project"}, {"formula": "Ag", "share_of_atoms": 0.111}], "energy_above_that_mixture_meV_per_atom": 24}, "structure": {"cell": {"a": 8.253, "c": 5.588}, "sites": [["Ti", "4d", "1/3", "2/3", 0], ["Ti", "6g", 0.2863, 0, 0.25], ["Ag", "2b", 0, 0, 0], ["Sb", "6g", 0.623, 0, 0.25]], "relaxed_in": "r²SCAN", "before_relaxation": {"source": "a guess, made by putting other elements into another crystal's structure, and relaxing or resizing it with learned potentials", "space_group": "P6_3/mcm", "cell": {"a": 8.265, "c": 5.551}, "sites": [["Ti", "4d", "1/3", "2/3", 0], ["Ti", "6g", 0.2847, 0, 0.25], ["Ag", "2b", 0, 0, 0], ["Sb", "6g", 0.6214, 0, 0.25]]}}, "notes_on_the_results": {"notes": ["The relaxed crystal is itself among the listed phases, one built by analogy with a form of Ti₅CuSb₃.", "The magnetic order is undecided, since the lowest states are too close to rank with confidence. Only some starts reach its moments, and DFT often gives such a metal moments that the real one lacks, so this one's may not be real.", "In its magnetic order, a distortion shifts atoms by up to 0.01 Å, which is averaged out in the structure that is given."]}, "run_times": {"relaxation_and_ground_state": ["The learned potential PET-MAD, first guess at the structure, which DFT may not use (18 atoms): 10 s on 4 vCPUs (AMD EPYC).", "r²SCAN single point, 6 runs (18 atoms): from 18 s (175 k-points, light settings) to 40 s (324 k-points) on 4 vCPUs (Intel Xeon), summing to 2.7 min.", "r²SCAN single point, 13 runs (spin-polarised): from 12 s (18 atoms, 175 k-points, light settings) to 3.7 min (18 atoms, 324 k-points) on 16 vCPUs, summing to 11 min.", "r²SCAN relaxation, 4 runs (18 atoms): from 11 s (175 k-points, 4 steps) to 2.4 min (324 k-points, spin-polarised, 6 steps) on 16 vCPUs (Intel Xeon), summing to 4.7 min.", "r²SCAN single point (36 atoms, 126 k-points, spin-polarised, light settings): 4.7 min on 16 vCPUs (Intel Xeon).", "r²SCAN single point with band energies (18 atoms, 288 k-points, bands at 137 k-points, spin-polarised): 44 s on 16 vCPUs (AMD EPYC).", "r²SCAN single point with density of states (18 atoms, 60 k-points, 480-point k-mesh for the density of states, spin-polarised): 27 s on 16 vCPUs (Intel Xeon).", "r²SCAN+SOC single point with density of states (18 atoms, 60 k-points, 480-point k-mesh for the density of states): 71 s on 16 vCPUs (AMD EPYC).", "Together these used 6.2 vCPU-hours."]}}